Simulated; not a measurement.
{"formula": "NaLiOsCl6", "space_group": "P-31c", "property": "refractive index and optical absorption", "method": {"name": "r²SCAN by independent particles, moved to HSE06's gap, without excitons, local fields, phonons or spin–orbit coupling", "program": "dft", "known_error": "We have no test on magnets, and in our tests on 54 other crystals with direct gaps over 1.2 eV, it missed the refractive index measured below the gap by 3% on average."}, "notes": ["Spin–orbit coupling, which is left out, may change the gap and this spectrum.", "The onsets share the error of HSE06's gap. In our one test on a magnet of a 4d or 5d metal HSE06's gap was about 2 eV wider than the measured one, and in 44 magnetic insulators of 3d metals it missed by 0.7 eV on average.", "The remaining notes are on the crystal's structure and ground state.", "The magnetic orders were compared without spin–orbit coupling, which is strong on Os, and can change which is lowest.", "r²SCAN can choose the wrong magnetic order, or give one to a crystal that really has none."], "caution": "Some of these results are doubtful; see the notes after them.", "values": {"refractive_index_at_long_wavelengths": 1.99, "electronic_permittivity": 3.95, "refractive_index_at_589_nm": 2.07, "refractive_index_at_589_nm_by_polarisation": {"across c": 2.11, "along c": 2.0}, "birefringence_at_long_wavelengths": 0.083, "birefringence_at_589_nm": 0.455, "abbe_number": null, "onset_of_direct_absorption_at_1_per_μm_eV": 1.61, "onset_above_band_gap_eV": 0.05, "onset_of_direct_absorption_at_10_per_μm_eV": 1.68, "direct_absorption_at_589_nm_per_μm": 0.67, "efficiency_of_an_ideal_solar_cell_0.5_μm_thick_by_direct_absorption_percent": 17.7}, "structure": {"cell": {"a": 6.329, "c": 11.988}, "sites": [["Na", "2b", 0, 0, 0], ["Li", "2c", "1/3", "2/3", 0.25], ["Os", "2d", "2/3", "1/3", 0.25], ["Cl", "12i", 0.0237, 0.3712, 0.6375]], "relaxed_in": "r²SCAN", "starting_structure": "a calculated one from the Alexandria database"}, "ground_state": {"method": "r²SCAN", "program": "dft", "energy_above_hull_meV_per_atom": 10, "magnetic_order": "antiferromagnetic"}, "notes_on_the_results": {"notes": ["Every transition is moved up by 1.13 eV, which makes the least direct gap 1.56 eV, as in HSE06. That is also its band gap.", "The transition across r²SCAN's least direct gap is forbidden or nearly so: its Kane energy 2|p|²/m is under 0.01 eV. No transition at that point up to 3.0 eV higher has a mean Kane energy of 1 eV.", "The polarisations' onsets lie close together: their spread, from where one reaches 1 per μm to where all do, is 0.08 eV.", "Up to 9 eV, the mean ε₂, smoothed by 0.1 eV, has 6 peaks, of which the lowest in energy and the most prominent are 2.1 at 1.7 eV, 3.1 at 4.2 eV, 3.3 at 6.4 eV and 5.1 at 7.9 eV.", "Light of 589 nm lies above the direct gap, so the index there is the real part of a complex one, which we haven't tested and which can change fast with the wavelength. The mean index rises by 0.3455 from 656 to 486 nm, for an Abbe number of 3.1, which doesn't count, since the crystal absorbs at or near those wavelengths.", "Sunlight (AM1.5G) offers 26.9 mA/cm² above the band gap of 1.56 eV, of which a film 500 nm thick on a mirror, with no reflection at its front, absorbs 15.5. With only the radiative loss of a perfect absorber with that gap, a film's efficiency would be 17.7%. That is as uncertain as the absorption near the edge.", "The shift exceeds the gap that it corrects, so the strength of the absorption near the edge is uncertain. Where that absorption is strong, the index is uncertain too, even at long wavelengths. In a magnet one shift for all transitions is crude, and those within an ion's own shell, which colour many such crystals, are missing. Its magnetic order, with its orbitals, has less symmetry than the given structure, and so adds to any difference between polarisations. Domains, or warmth, would average that part out. If p, d or f levels of Os form a band edge, spin–orbit coupling mixes them, which can brighten a weak or forbidden transition, though not one that parity forbids.", "The order of its spins splits polarisations that the given structure makes alike, so the spread of the onsets is unsure, and the birefringence may owe something to that order.", "The remaining notes are on the crystal's structure and ground state.", "In its magnetic order, a distortion strains the crystal by up to 0.3% and shifts atoms by up to 0.03 Å, which is averaged out in the structure that is given.", "Without a U, the gap in r²SCAN of a compound with moments on an open d shell can be several times too narrow.", "By the formula's charges, its Os has four 5d electrons, and in an octahedron spin–orbit coupling usually leaves such an ion with no moment (J = 0). So the real crystal may well have no moments on Os, and no order of them. In our tests K₂OsBr₆ and Ba₂YIrO₆ kept their moments even with the coupling, though both are really non-magnetic (Warzanowski et al., doi:10.1103/PhysRevB.108.125120, 2023; and Hammerath et al., arXiv:1707.06027, 2017)."]}, "run_times": {"this_property": ["HSE06 single point with band energies (36 atoms, 12 k-points, bands at 6 k-points, spin-polarised): 75 s on 32 vCPUs (AMD EPYC).", "r²SCAN single point with independent-particle optics (36 atoms, 54 k-points, 314 bands, k·p interpolation between the k-points, spin-polarised): 5.3 min on 16 vCPUs (Intel Xeon).", "r²SCAN single point with independent-particle optics (36 atoms, 54 k-points, 1 k-point for the optics, 64 empty bands, spin-polarised): 2.3 min on 16 vCPUs (Intel Xeon).", "Together these used 2.7 vCPU-hours."]}}